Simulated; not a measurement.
{"formula": "Sc6NiCu", "space_group": "I4/mmm", "property": "plasma frequency and Fermi velocity", "method": {"name": "r²SCAN", "program": "The DFT code and BoltzTraP2 26.3.1", "known_error": "In our tests on 28 metals, its plasma frequencies missed the measured ones by 13% in the median and were mostly too high, most of all in the magnets Fe and FeSn, at 1.7 and 2.6 times the measured."}, "notes": ["BoltzTraP2 interpolated the bands from 1020 irreducible k-points. The sums over the Fermi surface are at 300 K, without spin–orbit coupling. The plasma frequency is Drude's, unscreened. All electrons are taken to have one mean free path λ, which isn't calculated. Correlations that make electrons heavier are left out.", "These are the figures of the magnetic order that is given, and can change much with that order.", "The remaining notes are on the crystal's structure and ground state.", "r²SCAN can give a metal moments that are too large, or that the real one lacks, and can choose the wrong order."], "caution": "The crystal's structure or ground state is in some doubt; see the notes after the results.", "values": {"plasma_frequency_eV": 2.38, "rms_fermi_velocity_1e5_m_per_s": 2.43, "resistivity_times_mean_free_path_1e-16_ohm_m2": 23.5, "lowest_plasma_frequency_eV": 1.04, "highest_plasma_frequency_eV": 2.83, "resistivity_times_mean_free_path_along_best_axis_1e-16_ohm_m2": 17.2, "resistivity_times_mean_free_path_along_worst_axis_1e-16_ohm_m2": 88.3}, "structure": {"cell": {"a": 4.565, "c": 15.983}, "sites": [["Sc", "4e", 0, 0, 0.2498], ["Sc", "8g", 0, 0.5, 0.0971], ["Ni", "2a", 0, 0, 0], ["Cu", "2b", 0, 0, 0.5]], "relaxed_in": "r²SCAN", "starting_structure": "a calculated one from the Alexandria database"}, "ground_state": {"method": "r²SCAN", "program": "dft", "energy_above_hull_meV_per_atom": 68, "magnetic_order": "antiferromagnetic", "kind_of_order_is_decided_in_this_method": false}, "notes_on_the_results": {"notes": ["The plasma frequency is 2.83 eV in the ab plane and 1.04 along c, with a root mean square of 2.38. On their own k-mesh, these sums have 0.77 states per eV and atom at the Fermi level.", "The resistivity times λ is 17.2 × 10⁻¹⁶ Ω m² in the ab plane and 88.3 along c, with a harmonic mean of 23.5.", "The remaining notes are on the crystal's structure and ground state.", "The magnetic order is undecided, since the lowest states are too close to rank with confidence."]}, "run_times": {"this_property": ["r²SCAN single point with band energies, 11 runs (16 atoms, 256 k-points, spin-polarised): from 32 s (bands at 30 k-points) to 92 s (bands at 320 k-points) on 16 vCPUs (AMD EPYC), summing to 11 min.", "BoltzTraP2, band interpolation and Boltzmann transport, 5 runs (16 atoms, 26 bands): from 5 s (30 irreducible k-points) to 16 s (1,020 irreducible k-points) on 4 vCPUs (AMD EPYC), summing to 39 s.", "Together these used 3.0 vCPU-hours."]}}